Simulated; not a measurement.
{"formula": "LiH", "space_group": "Fm-3m", "property": "the optical frequencies, with the atoms that move in each", "method": {"name": "lattice dynamics at Γ, starting from the crystal as relaxed in RPBE", "program": "our DFT code", "run_in": "RPBE", "as_run": ["Our DFT code calculated the vibrations at Γ by perturbation theory in RPBE, for the relaxed crystal."], "in_general": "The harmonic frequencies at the zone centre of the primitive cell are calculated in the ground state's own method and magnetic order, for a metal or an insulator. They leave out the longitudinal shift, anharmonicity and the rest of the zone, so they can't show that a crystal is stable. Against 15 or more crystals' measurements, r²SCAN's and HSE06's highest frequency was typically 2 or 3% off, more if soft. Our DFT code gives the force constants, or VASP the forces on displaced atoms, from which our own scripts take them. The scripts impose the crystal's symmetry and the acoustic sum rule, and find the modes."}, "notes": ["Our DFT code calculated the vibrations at Γ by perturbation theory in RPBE, for the relaxed crystal."], "structure": {"cell": {"a": 4.067}, "sites": [["Li", "4a", 0, 0, 0], ["H", "4b", 0.5, 0.5, 0.5]], "relaxed_in": "RPBE", "starting_structure": "a measured one, of the deuterated compound, from the Crystallography Open Database"}, "values": {"lowest_optical_vibration_at_Γ_in_cm⁻¹": 551, "highest_vibration_at_Γ_without_the_longitudinal_shift_in_cm⁻¹": 551}, "notes_on_the_results": {"notes": ["Optical vibrations at Γ in cm⁻¹: 551 (×3). Its kinetic energy is 87% H and 13% Li. In a polar crystal these are the transverse frequencies.", "Each element's frequency in cm⁻¹, if one of its atoms moved in every primitive cell, all in step, with the other atoms held, as a root mean square over sites and directions: Li 196 and H 515. That leaves out the forces between an atom and its own copies, the nearest 2.9 Å away, so an atom that moved alone could be far faster. The root mean square of all the frequencies at Γ, with the three acoustic ones as zero, is 390 cm⁻¹."]}, "run_times": {"this_calculation": ["Our DFT code, RPBE DFPT Γ-point phonons with their ground state (2 atoms, 8×8×8 k-mesh): 1 s on 4 vCPUs (Intel Xeon)."]}}